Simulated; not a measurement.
{"formula": "YScAs", "space_group": "I4/mmm", "property": "magnetic moments under pressure", "method": {"name": "r²SCAN, from cells of slightly less and more volume with the shape and atoms relaxed, at 0 K", "program": "dft", "known_error": "In our tests of r²SCAN on three strongly magnetic metals, the net moment's fall with pressure was within 12% of the measured one in two of them, but three times too small in YFe₂, and in 29 crystals whose d ln m/d ln V was 1 or more, another meta-GGA found no magnetic order in half, and typically differed by a factor of two in the rest."}, "notes": ["The remaining notes are on the crystal's structure and ground state.", "r²SCAN can give a metal moments that are too large, or that the real one lacks, and can choose the wrong order."], "caution": "The crystal's structure or ground state is in some doubt; see the notes after the results.", "values": {"log_moment_slope_with_log_volume": 1.83, "hydrostatic_bulk_modulus_GPa": 79.4}, "structure": {"cell": {"a": 4.133, "c": 15.734}, "sites": [["Y", "4e", 0, 0, 0.1784], ["Sc", "4c", 0, 0.5, 0], ["As", "4e", 0, 0, 0.3711]], "relaxed_in": "r²SCAN", "starting_structure": "a calculated one from the Alexandria database"}, "ground_state": {"method": "r²SCAN", "program": "dft", "energy_above_hull_meV_per_atom": 47, "magnetic_order": "ferromagnetic"}, "notes_on_the_results": {"notes": ["With 2% less and more volume (steps of 0.02 in ln V), and the shape and atoms relaxed, in the same magnetic order, the pressure changes by +1.65 and −1.53 GPa, which is a bulk modulus of 79.4 GPa. Each 1% of volume changes a by 0.35% and c by 0.30%.", "The integral of the spin density's size, which is 0.46 μB per atom, changes by −3.64% when squeezed and by +3.67% when stretched, so d ln m/d ln V is 1.83. The net moment changes by −0.046 and +0.047 μB per formula unit.", "The remaining notes are on the crystal's structure and ground state.", "Another structure of this formula, one from Alexandria in space group P4/nmm, lies 19 meV per atom below the crystal."]}, "run_times": {"this_property": ["r²SCAN relaxation in a fixed cell, 5 runs (6 atoms, 800 k-points, spin-polarised): from 7 s (1 step) to 26 s (3 steps) on 16 vCPUs, summing to 88 s."]}}